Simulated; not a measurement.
{"formula": "KNaGeF6", "space_group": "Pnma", "property": "spin–orbit splittings at the band edges", "method": {"name": "r²SCAN with spin–orbit coupling", "program": "dft", "known_error": "In our tests on 11 semiconductors with no atom heavier than tellurium, r²SCAN's split-off energies were typically 5% under the measured ones (in Carrier and Wei, arXiv:cond-mat/0403409), while its gaps are usually too narrow, and its spin splittings have had only one test against measurement (Sakano et al., arXiv:1205.3005)."}, "notes": ["The bands, and so the gap, were made self-consistent with spin–orbit coupling, with no atom moved.", "The crystal has an inversion, which with time reversal keeps every level twofold, so no band's spins are split.", "The remaining notes are on the crystal's structure and ground state.", "The gap of a halide in r²SCAN is typically 25 to 35% too narrow, by our tests."], "values": {"r²SCAN_gap_without_the_coupling_eV": 7.17, "r²SCAN_gap_with_the_coupling_eV": 7.17, "valence_top_at": "Γ", "conduction_bottom_at": "Γ", "valence_spin_splitting_meV": 0, "valence_spin_splitting_coefficient_α_eV_Å": 0, "conduction_spin_splitting_meV": 0, "conduction_spin_splitting_coefficient_α_eV_Å": 0}, "structure": {"cell": {"a": 9.57, "b": 5.539, "c": 9.686}, "sites": [["K", "4c", 0.0226, 0.25, 0.1733], ["Na", "4c", 0.3718, 0.25, 0.9565], ["Ge", "4c", 0.2321, 0.25, 0.5818], ["F", "4c", 0.1028, 0.25, 0.4429], ["F", "4c", 0.3579, 0.25, 0.7197], ["F", "8d", 0.132, 0.0155, 0.6617], ["F", "8d", 0.1718, 0.5192, 0.9908]], "relaxed_in": "r²SCAN", "starting_structure": "a calculated one from the Materials Cloud three-dimensional crystals database, as copied in the data set Massive Atomic Diversity"}, "ground_state": {"method": "r²SCAN", "program": "dft", "energy_above_hull_meV_per_atom": 13, "magnetic_order": "none"}, "notes_on_the_results": {"notes": ["Without the coupling, neither edge is a threefold level that lies clear of the other bands, so no split-off energy is given."]}, "run_times": {"this_property": ["r²SCAN+SOC single point with band energies (36 atoms, 16 k-points, with a search for the band edges over many further k-points): 21 s on 16 vCPUs (AMD EPYC)."]}}